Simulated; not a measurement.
{"formula": "C14H12MnN6O6", "space_group": "P2_1/c", "property": "effective masses", "method": {"name": "r²SCAN+rVV10 without spin–orbit coupling or phonons, as the bare bands' conductivity masses, averaged over each edge's carriers at 300 K", "program": "The DFT code and BoltzTraP2 26.3.1"}, "notes": ["A carrier's mass is the harmonic mean over directions.", "The distance to the next band is the least at one k-point, among the states within 0.1 eV of the edge.", "A density-of-states mass is that of one band with both spins which would hold as many carriers.", "The moments are held in their order, which a real crystal may have lost at 300 K. Another order, even of nearly the same energy, can halve or double a heavy mass.", "Values are capped at 50 mₑ. A heavier mass is only rough, and the interpolation's noise can make it far too light.", "Coordinates of k are in the reciprocal axes of the conventional cell.", "The remaining notes are on the crystal's structure and ground state.", "Without a U, the gap in r²SCAN+rVV10 of a compound with moments on an open d shell can be several times too narrow.", "r²SCAN+rVV10 can choose the wrong magnetic order, or give one to a crystal that really has none."], "caution": "Some of these results are doubtful; see the notes after them.", "values": {"electron_mass_mₑ": 4.5, "electron_masses_by_direction_mₑ": {"along b": 1.8, "at 13° from [101]": 12, "at 20° from c": 32}, "electron_density_of_states_mass_mₑ": 6.5, "effective_density_of_conduction_states_at_300_K_per_cm3": 4.1e+20, "conduction_bottom_at": "zone-boundary point k = (0, 0.5, 0.5)", "distance_to_the_next_conduction_band_of_its_spin_eV": 0.0, "distance_to_the_conduction_bottom_of_the_other_spin_eV": 0.02, "hole_mass_mₑ": "over 50", "hole_masses_by_direction_mₑ": {"along b": "over 50", "at 4° from a": "over 50", "at 4° from the normal to the ab plane": "over 50"}, "hole_density_of_states_mass_mₑ": 14, "effective_density_of_valence_states_at_300_K_per_cm3": 1.3e+21, "valence_top_at": "zone-boundary point k = (0, 0.5, 0.5)", "distance_to_the_next_valence_band_of_its_spin_eV": 0.0, "distance_to_the_valence_top_of_the_other_spin_eV": 1.06}, "structure": {"cell": {"a": 13.006, "b": 5.242, "c": 10.594, "beta": 100.05}, "sites": [["Mn", "2a", 0, 0, 0], ["C", "4e", 0.1913, 0.2406, 0.9437], ["C", "4e", 0.1992, 0.7003, 0.1592], ["C", "4e", 0.231, 0.0424, 0.036], ["C", "4e", 0.3057, 0.6602, 0.2021], ["C", "4e", 0.3385, 0.0201, 0.0777], ["C", "4e", 0.3764, 0.6771, 0.6614], ["C", "4e", 0.4073, 0.2096, 0.0365], ["O", "4e", -0.0048, 0.2269, 0.6554], ["O", "4e", 0.0904, 0.2598, 0.9045], ["O", "4e", 0.498, 0.7258, 0.4185], ["N", "4e", 0.1621, 0.6147, 0.5781], ["N", "4e", 0.255, 0.1026, 0.3998], ["N", "4e", 0.3593, 0.1257, 0.4463], ["H", "4e", 0.0343, 0.2236, 0.7434], ["H", "4e", 0.0419, 0.5636, 0.8629], ["H", "4e", 0.1416, 0.5787, 0.1917], ["H", "4e", 0.3315, 0.5059, 0.268], ["H", "4e", 0.4049, -0.0209, 0.4224], ["H", "4e", 0.4596, 0.6976, 0.6939]], "relaxed_in": "r²SCAN+rVV10", "starting_structure": "a measured one from the Crystallography Open Database"}, "ground_state": {"method": "r²SCAN+rVV10", "program": "dft", "energy_above_hull_meV_per_atom": 207, "magnetic_order": "ferromagnetic", "kind_of_order_is_decided_in_this_method": false}, "notes_on_the_results": {"notes": ["Two bands of one spin meet at the conduction bottom, to within 5 meV.", "Holes, whose edge lies at the zone-boundary point k = (0, 0.5, 0.5): 51 mₑ along b, 130 at 4° from a and 460 at 4° from the normal to the ab plane, with a harmonic mean of 100. Their density-of-states mass, that of one band with both spins which would hold as many carriers as all their valleys do, is 14.0 mₑ. Two bands of one spin meet at the edge, to within 5 meV. The other spin's edge lies about 1.06 eV lower.", "The gap of these bands, 1.35 eV, is well under HSE06's, 3.00, so their edges may be other states than the real ones, or have other shapes.", "The remaining notes are on the crystal's structure and ground state.", "The magnetic order is undecided, since the lowest states are too close to rank with confidence."], "on_the_method": {"known_error": "We have no test on magnets or on crystals of molecules or on bands as narrow as its electrons' and holes', whose masses depend strongly on the functional, and whose real carriers often hop as small polarons."}}, "run_times": {"this_property": ["r²SCAN+rVV10 single point with band energies, 6 runs (78 atoms, 60 k-points, spin-polarised): from 51 s (bands at 1 k-point) to 3.9 min (bands at 320 k-points) on 16 vCPUs (Intel Xeon), summing to 14 min.", "BoltzTraP2, band interpolation and Boltzmann transport (78 atoms, 14 bands, 372 irreducible k-points): 6 s on 4 vCPUs (AMD EPYC).", "Together these used 3.8 vCPU-hours."]}}